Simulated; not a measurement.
{"material": "GaN with Y on 33.3% of the cation sites, stress-free", "series": ["GaN with 16 X on cation sites, in a cell of 48 formula units, stress-free: the element X changes", "GaN with n Y on cation sites, in a cell of 48 formula units, stress-free: the number n changes"], "method": "Plane-wave PAW DFT in our DFT code, with static nuclei, in a neutral periodic cell of 48 formula units, Ga32Y16N48. Structures were searched with the learned potential PET-MAD, which also proposed the steps, and relaxed on r²SCAN+rVV10's forces at the k-point (¼, ¼, ¼). Values in r²SCAN, PBEsol and LDA are each relaxed again in that functional, on its own lattice, and HSE06's are single points on the r²SCAN+rVV10 structures. Energies, gaps and charges are taken on four k-points that include Γ, after a search for lower electronic states, which also tries spin in the main method, and in the others if the gap is narrow. A gap is between the last filled and the first empty level there, a defect's included. The smooth cutoff is centred at 570 eV, or 510 eV in HSE06. The cell's size and c/a are free, and it keeps its hexagonal or cubic shape. The cations are in one fixed quasi-random arrangement. Coordinations are Hoppe's effective ones, with their weighted bond lengths. The layered structure is the wurtzite's own cell, relaxed with each column's mean buckling held at zero, so it needn't be a minimum. Rock salt and zinc blende have a quasi-random arrangement of their own. Two cells' levels are lined up by the mean electrostatic potential at their N atoms. There is no vibrational, surface or interface energy.", "known_errors": ["The checks against measurements give mean differences, for r²SCAN+rVV10 unless another method is named. Our marks were set beforehand. A value's is in brackets, and changes between compositions or stresses have to be within 50% of their size, with 80% going the right way.", "The lattice constant a, against AlScN and GaScN films: 0.8% off on 13 values (mark 1%); the changes are 31% off; 9 of 9 go the right way. This met our marks.", "The ratio c/a, against AlScN, AlBN, GaScN and ZnMgO films: 0.9% off on 20 values (mark 1.5%); the changes are 33% off; 12 of 12 go the right way. This met our marks.", "The HSE06 gap, against AlScN, AlBN, AlYN and ZnMgO films: 12% off on 13 values (mark 10%); the changes are 39% off; 7 of 8 go the right way. This missed our marks.", "The dopant's share past which rock salt is lower than wurtzite, against where it first appears in films: 33% off on 4 values (mark 25%). This missed our marks. It's 49% against 35 to 40% in AlScN, 37% against 58% in ZnMgO, and 19% against 30% in AlCrN.", "Other dopants weren't checked, nor the effects of vacancies or strain.", "VASP's r²SCAN+rVV10 differs by 1% on 7 energies (of 339 meV per formula unit on average).", "In undoped crystals, on 33 energies (of 350 meV per formula unit on average), the differences from the RPA are 3% for r²SCAN+rVV10, 5% for r²SCAN, 9% for PBEsol, 6% for LDA and 4% for HSE06.", "A doped cell's stress-free phases are searched twice, the second time harder. So a lower form may remain.", "Another quasi-random arrangement of the dopants changed 36 energies between phases by 5% on average, and 27 meV per formula unit at most."], "doubts": ["Some of these results are doubtful; see the notes after them."], "energy_over_the_wurtzite_phase_meV_per_formula_unit": {"layered hexagonal (held flat)": {"r²SCAN+rVV10": 250.6, "r²SCAN": 256.4, "PBEsol": 225.7, "LDA": 233.5, "HSE06": 252.8, "methods_agree_on_the_sign": "yes"}, "rock salt": {"r²SCAN+rVV10": 403.4, "PBEsol": 373.4, "HSE06": 454.9, "methods_agree_on_the_sign": "yes among these, but there is no value in r²SCAN and LDA"}, "zinc blende": {"r²SCAN+rVV10": 72.4, "r²SCAN": 71.7, "PBEsol": 67.5, "LDA": 68.6, "HSE06": 77.1, "methods_agree_on_the_sign": "yes"}}, "lowest_of_these": {"r²SCAN+rVV10": "wurtzite", "r²SCAN": "wurtzite", "PBEsol": "wurtzite", "LDA": "wurtzite", "HSE06": "wurtzite"}, "changes": {"from": "GaN, stress-free", "the layered hexagonal (held flat) phase's energy over the wurtzite phase's, in meV per formula unit": {"r²SCAN+rVV10": -239.6, "r²SCAN": -239.0, "PBEsol": -242.4, "LDA": -253.5, "HSE06": -236.9, "methods_agree_on_the_sign": "yes"}, "the rock salt phase's energy over the wurtzite phase's, in meV per formula unit": {"r²SCAN+rVV10": -487.9, "PBEsol": -487.1, "HSE06": -500.2, "methods_agree_on_the_sign": "yes among these, but there is no value in r²SCAN and LDA"}, "the zinc blende phase's energy over the wurtzite phase's, in meV per formula unit": {"r²SCAN+rVV10": 58.7, "r²SCAN": 57.7, "PBEsol": 55.9, "LDA": 57.8, "HSE06": 58.2, "methods_agree_on_the_sign": "yes"}, "the wurtzite phase's gap, in eV": {"r²SCAN+rVV10": -0.11, "r²SCAN": -0.09, "PBEsol": -0.04, "LDA": -0.13, "HSE06": -0.2, "methods_agree_on_the_sign": "yes"}, "the wurtzite phase's last filled and first empty levels, in eV": {"HSE06": [-0.59, -0.79]}}, "phases": {"wurtzite": {"search": "PET-MAD relaxed 51 starts, of which 51 kept this phase, and r²SCAN+rVV10 refined 2.", "r²SCAN+rVV10": {"a_A": 3.398, "c_A": 5.298, "c_over_a": 1.559, "mean_u": 0.3899, "least_and_most_buckling_of_a_column_A": [0.31, 0.73], "volume_per_cation_site_A3": 26.48, "by_element": {"Ga": {"coordination": 3.9, "bond_A": 1.973, "bader_charge_e": 1.61}, "Y": {"coordination": 4.0, "bond_A": 2.232, "bader_charge_e": 1.98}, "N": {"coordination": 3.6, "bond_A": 2.021, "bader_charge_e": -1.74}}}, "r²SCAN": {"a_A": 3.405, "c_A": 5.314}, "PBEsol": {"a_A": 3.397, "c_A": 5.293}, "LDA": {"a_A": 3.367, "c_A": 5.245}, "gap_eV": {"r²SCAN+rVV10": 2.26, "r²SCAN": 2.27, "PBEsol": 1.85, "LDA": 2.0, "HSE06": 3.06}}, "layered hexagonal (held flat)": {"r²SCAN+rVV10": {"a_A": 3.537, "c_A": 4.803, "c_over_a": 1.358, "mean_u": 0.5, "least_and_most_buckling_of_a_column_A": [0.0, 0.0], "volume_per_cation_site_A3": 26.02, "by_element": {"Ga": {"coordination": 3.6, "bond_A": 1.987, "bader_charge_e": 1.62}, "Y": {"coordination": 4.6, "bond_A": 2.259, "bader_charge_e": 1.99}, "N": {"coordination": 3.5, "bond_A": 2.047, "bader_charge_e": -1.74}}}, "r²SCAN": {"a_A": 3.542, "c_A": 4.843}, "PBEsol": {"a_A": 3.541, "c_A": 4.769}, "LDA": {"a_A": 3.511, "c_A": 4.721}, "gap_eV": {"r²SCAN+rVV10": 1.54, "r²SCAN": 1.58, "PBEsol": 1.13, "LDA": 1.3, "HSE06": 2.25}, "last_filled_and_first_empty_levels'_shifts_from_the_wurtzite_phase_eV": {"HSE06": [0.71, -0.1]}}, "rock salt": {"search": "PET-MAD relaxed 67 starts, of which 55 kept this phase, and r²SCAN+rVV10 refined 5.", "r²SCAN+rVV10": {"a_A": 4.558, "volume_per_cation_site_A3": 23.67, "by_element": {"Ga": {"coordination": 4.3, "bond_A": 2.048, "bader_charge_e": 1.6}, "Y": {"coordination": 5.4, "bond_A": 2.348, "bader_charge_e": 2.02}, "N": {"coordination": 4.2, "bond_A": 2.117, "bader_charge_e": -1.74}}}, "PBEsol": {"a_A": 4.546}, "gap_eV": {"r²SCAN+rVV10": 1.81, "PBEsol": 1.42, "HSE06": 2.5}, "last_filled_and_first_empty_levels'_shifts_from_the_wurtzite_phase_eV": {"HSE06": [0.54, -0.02]}}, "zinc blende": {"search": "PET-MAD relaxed 51 starts, of which 51 kept this phase, and r²SCAN+rVV10 refined 2.", "r²SCAN+rVV10": {"a_A": 4.736, "volume_per_cation_site_A3": 26.56, "by_element": {"Ga": {"coordination": 4.0, "bond_A": 1.974, "bader_charge_e": 1.6}, "Y": {"coordination": 4.0, "bond_A": 2.226, "bader_charge_e": 1.96}, "N": {"coordination": 3.6, "bond_A": 2.022, "bader_charge_e": -1.72}}}, "r²SCAN": {"a_A": 4.748}, "PBEsol": {"a_A": 4.736}, "LDA": {"a_A": 4.693}, "gap_eV": {"r²SCAN+rVV10": 2.2, "r²SCAN": 2.21, "PBEsol": 1.78, "LDA": 1.92, "HSE06": 3.01}, "last_filled_and_first_empty_levels'_shifts_from_the_wurtzite_phase_eV": {"HSE06": [-0.01, -0.06]}}}, "r²SCAN+rVV10_structure_of_the_wurtzite_phase": {"cell_A": [[10.193, 0.0, 0.0], [0.0, 11.77, 0.0], [0.0, 0.0, 10.595]], "fractional_positions": {"Ga": "0.9995 0.0156 0.9969; 0.1687 0.2407 0.9994; 0.9977 0.1570 0.2495; 0.9922 0.0110 0.5040; 0.1459 0.2570 0.5019; 0.9922 0.1720 0.7513; 0.1628 0.4126 0.7526; 0.9898 0.6715 0.2622; 0.1534 0.9278 0.2618; 0.9870 0.4938 0.5140; 0.9926 0.6712 0.7436; 0.1574 0.9212 0.7505; 0.3332 0.1692 0.2666; 0.5100 0.4046 0.2633; 0.5164 0.2475 0.4988; 0.3385 0.4955 0.0118; 0.5019 0.7456 0.9965; 0.5197 0.9202 0.2610; 0.5170 0.7490 0.5072; 0.5079 0.9091 0.7442; 0.8311 0.2452 0.9952; 0.6743 0.1579 0.2628; 0.6796 0.9952 0.5047; 0.8324 0.2479 0.5066; 0.6762 0.1623 0.7440; 0.8293 0.4117 0.7488; 0.6535 0.4980 0.9970; 0.8421 0.9211 0.2604; 0.6819 0.5019 0.5081; 0.8287 0.7506 0.5102; 0.6742 0.6686 0.7474; 0.8426 0.9252 0.7443", "Y": "0.1557 0.4063 0.2322; 0.9914 0.4936 0.9718; 0.1452 0.7605 0.0120; 0.1530 0.7558 0.4882; 0.3343 0.9964 0.0127; 0.5040 0.2584 0.0103; 0.3435 0.9997 0.4780; 0.3255 0.1620 0.7323; 0.5099 0.4165 0.7371; 0.3444 0.6740 0.2362; 0.3308 0.4906 0.4828; 0.3329 0.6711 0.7563; 0.6718 0.0014 0.9960; 0.8289 0.4087 0.2504; 0.8229 0.7585 0.9855; 0.6759 0.6688 0.2512", "N": "0.9982 0.0016 0.1873; 0.1667 0.2201 0.1861; 0.9908 0.1691 0.4378; 0.1336 0.4123 0.4411; 0.0003 0.0112 0.6886; 0.1393 0.2593 0.6866; 0.9995 0.1767 0.9384; 0.1852 0.4041 0.9526; 0.9891 0.5234 0.1808; 0.1515 0.7624 0.2307; 0.9718 0.6517 0.4483; 0.1439 0.9382 0.4406; 0.9966 0.4989 0.7081; 0.1479 0.7600 0.7036; 0.9910 0.6690 0.9227; 0.1506 0.9351 0.9347; 0.3412 0.0003 0.2346; 0.5057 0.2396 0.2223; 0.3286 0.1944 0.4549; 0.5300 0.4091 0.4514; 0.3343 0.9748 0.6930; 0.5197 0.2347 0.6821; 0.3280 0.1697 0.9416; 0.4920 0.4323 0.9424; 0.3501 0.4821 0.2100; 0.5160 0.7756 0.1770; 0.3525 0.6785 0.4520; 0.5339 0.9044 0.4426; 0.3143 0.4918 0.6915; 0.5221 0.7514 0.6890; 0.3322 0.6613 0.9812; 0.5022 0.8967 0.9263; 0.6770 0.0012 0.2090; 0.8346 0.2279 0.1823; 0.6754 0.1596 0.4475; 0.8321 0.4101 0.4614; 0.6735 0.9983 0.6926; 0.8328 0.2492 0.6911; 0.6769 0.1739 0.9263; 0.8027 0.4036 0.9366; 0.6490 0.4896 0.1820; 0.8515 0.7674 0.1952; 0.6736 0.6635 0.4588; 0.8405 0.9158 0.4488; 0.6916 0.5125 0.6895; 0.8336 0.7582 0.6977; 0.6481 0.6539 0.9344; 0.8545 0.9349 0.9255"}}, "notes_on_the_results": {"doubts": ["In r²SCAN, the rock salt phase distorted past our own limit of 0.40 Å rms. It ended 0.84 Å rms from that lattice's sites.", "In LDA, the rock salt phase distorted past our own limit of 0.40 Å rms. It ended 0.72 Å rms from that lattice's sites."]}, "run_times": ["one phase's search with PET-MAD, and its r²SCAN+rVV10 relaxations in our DFT code, 3 runs (96 atoms): 201 to 1,531 s each on 4 vCPUs (AMD EPYC).", "one phase's search with PET-MAD, and its r²SCAN+rVV10 relaxations in our DFT code, 3 runs (96 atoms): 144 to 257 s each on 8 vCPUs (AMD EPYC).", "one route's r²SCAN+rVV10 relaxations and elastic bands in our DFT code, with starts and steps from PET-MAD (96 atoms): 878 s on 4 vCPUs (AMD EPYC).", "r²SCAN+rVV10 single points in our DFT code, with a search for lower electronic states and Bader charges (96 atoms): 549 s on 16 vCPUs (AMD EPYC).", "the phases, bands and saddle relaxed again in r²SCAN, in our DFT code, with steps from PET-MAD (96 atoms): 991 s on 8 vCPUs (AMD EPYC).", "r²SCAN single points in our DFT code, with a search for lower electronic states (96 atoms): 217 s on 16 vCPUs (AMD EPYC).", "the phases, bands and saddle relaxed again in PBEsol, in our DFT code, with steps from PET-MAD (96 atoms): 621 s on 8 vCPUs (AMD EPYC).", "PBEsol single points in our DFT code, with a search for lower electronic states (96 atoms): 58 s on 16 vCPUs (AMD EPYC).", "the phases, bands and saddle relaxed again in LDA, in our DFT code, with steps from PET-MAD (96 atoms): 806 s on 8 vCPUs (AMD EPYC).", "LDA single points in our DFT code, with a search for lower electronic states (96 atoms): 59 s on 16 vCPUs (AMD EPYC).", "HSE06 single points in our DFT code, with a search for lower electronic states (96 atoms): 64 s on one H100."]}